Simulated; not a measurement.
{"step": "Zn(C2H5)2Cl* + WOCl3* → WO(C2H5)Cl3* + Zn(C2H5)Cl*", "face": "W(110)", "about": "Part of a network of reactions for the thermal atomic layer deposition of W on itself. The slab was cut from the crystal at rev-vdW-DF2's lattice (a = 3.172 Å), and is 6.7 Å thick, with its lowest 50% of atoms held. In rev-vdW-DF2's tests of this slab with Cl, CO and an adatom, a finer k-mesh than the energies' moved an energy of adsorption by up to 0.04 eV (2.1%), a wider cell (where the site was the same) by 0.010 eV (0.5%), and more held layers by 0.02 eV (0.8%), where the percentages are of those energies' mean size.", "method": "Plane-wave PAW DFT in our DFT code. rev-vdW-DF2 made the structures and vibrations, from starts that learned potentials proposed, and r²SCAN+rVV10, optB88-vdW and RPBE are single points on those structures. optB88-vdW is close kin to rev-vdW-DF2, so their agreement shows little, and RPBE has no dispersion, so it binds large fragments too weakly. A star marks what is adsorbed. Each fragment is alone in its cell on a clean face, where a film that grows is crowded and rough. Energies are electronic, with no zero-point energy unless they say so. The slab is W64, with its lowest 32 atoms held, in a cell of 1.14 nm² by 27.5 Å, with a dipole correction. Its k-mesh is 3×3 for structures and 3×3 for energies, which are extrapolated from a Gaussian smearing of 0.2 eV. Each energy had a search for lower electronic states. rev-vdW-DF2's also tested for a magnet, and the other methods have spin only where it found one. Reactants and products are each at their lowest found, and apart, from runs that aren't among those timed here.", "search": "The learned potential PET-MAD began 36 scans and 80 guesses with the bonds half made, and refined the lowest.", "known_errors": ["Against 9 binding energies of H, O and small molecules on Ru, Rh and Ir, derived from measurements, the mean absolute error was 0.33 eV (29% of the mean size) in rev-vdW-DF2, 0.49 (43%) in r²SCAN+rVV10, 0.33 (29%) in optB88-vdW and 0.29 (25%) in RPBE. In rev-vdW-DF2, all of them were too strong. RPBE's error is mostly that of NH₃ and two alkanes, which it binds too weakly or not at all. In rev-vdW-DF2, 7 differences between them of over 0.2 eV (0.61 on average) were 25% off, and 100% had the right sign. So rev-vdW-DF2 missed our pass mark (0.2 eV and 25%, with differences under 50% off and 85% right in sign). Trends between faces are barely tested. No measured case had a halogen, a precursor or a large ligand, or was on Mo or a compound.", "In all 26 whole reactions that were checked against tabulated enthalpies (of metal halides, carbonyls and RuO₄), all four methods put the way from the gaseous precursor to the film too far uphill, by a mean 1.6 to 1.9 eV a molecule (47% to 57% of the mean size). Their spread doesn't show this error, and how it's shared among the steps is unknown.", "A random 162 steps were searched again on PET-MAD alone, about three times as hard and from another seed. In rev-vdW-DF2 its top was over 0.1 eV lower (about 14% of a typical barrier) in 24, and that much higher in 11. Only 10 of the lower ones were converged saddles that lead to the products, and those were at most 0.5 eV lower.", "As a test of the program alone, VASP made r²SCAN+rVV10 single points on the same structures for 1099 steps of smaller fragments without spin. Its barriers differed from our DFT code's by a mean 0.004 eV (0.6% of their mean size), and by at most 0.03."], "outcome": "Its barrier is unknown, which doesn't show that the step is slow. The search with the potential found no path from these reactants to these products.", "notes": ["Zn(C2H5)Cl* has no energy, as it relaxed to Zn(C2H5)* + Cl*."], "run_times": ["a search for a fragment's poses with the learned potential PET-MAD (116 atoms): 999 s on 16 vCPUs (AMD EPYC).", "a search for a step's saddles with the learned potential PET-MAD (121 atoms): 2,028 s on 16 vCPUs (Intel Xeon)."]}